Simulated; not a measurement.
{"formula": "KNiNpS3", "space_group": "Cmcm", "property": "refractive index and optical absorption", "method": {"name": "r²SCAN by independent particles, moved to HSE06's gap, without excitons, local fields, phonons or spin–orbit coupling", "program": "dft", "known_error": "We have no test on magnets, and in our tests on 54 other crystals with direct gaps over 1.2 eV, it missed the refractive index measured below the gap by 3% on average."}, "notes": ["Spin–orbit coupling, which is left out, splits a partly filled f shell, and may change the gap and this spectrum markedly.", "HSE06 can open a false gap in a magnetic chalcogenide, pnictide or intermetallic compound of V, Cr, Fe, Co or Ni that is really a metal, or make a real gap far too wide: in one of our tests three times the measured one.", "The onsets share the error of HSE06's gap. We have no test on such magnets, and in our tests on four magnetic dioxides of actinides HSE06 missed the measured gap by 0.3 eV on average.", "Coordinates of k are in the reciprocal axes of the conventional cell.", "The remaining notes are on the crystal's structure and ground state.", "A partly filled 5f shell has several states in r²SCAN, and a calculation can end in one that is up to 0.1 eV per atom above the lowest, with another gap and another ranking of the magnetic orders.", "The ground state's moments on neptunium are the spins alone, without the orbital moments that spin–orbit coupling brings. The real moments on neptunium, and their order, may be quite different, or they may vanish.", "r²SCAN puts the filled 5f levels of neptunium too high and the empty ones too low, so the real gap may be much wider than r²SCAN's.", "r²SCAN can choose the wrong magnetic order, or give one to a crystal that really has none."], "caution": "Some of these results are doubtful; see the notes after them.", "structure": {"cell": {"a": 4.001, "b": 13.602, "c": 10.434}, "sites": [["K", "4c", 0, 0.259, 0.25], ["Ni", "4c", 0, 0.5343, 0.25], ["Np", "4a", 0, 0, 0], ["S", "4c", 0, 0.9483, 0.25], ["S", "8f", 0, 0.3759, 0.567]], "relaxed_in": "r²SCAN", "starting_structure": "a calculated one from the Open Quantum Materials Database"}, "values": {"refractive_index_at_long_wavelengths": 2.56, "electronic_permittivity": 6.6, "refractive_index_at_589_nm": 3.24, "refractive_index_at_589_nm_by_polarisation": {"along a": 4.01, "along b": 2.33, "along c": 3.38}, "birefringence_at_long_wavelengths": 0.585, "birefringence_at_589_nm": 1.686, "abbe_number": null, "onset_of_direct_absorption_at_1_per_μm_eV": 1.96, "onset_above_band_gap_eV": 0.14, "onset_of_direct_absorption_at_10_per_μm_eV": 2.04, "direct_absorption_at_589_nm_per_μm": 18, "efficiency_of_an_ideal_solar_cell_0.5_μm_thick_by_direct_absorption_percent": 21.5}, "ground_state": {"method": "r²SCAN", "program": "dft", "energy_above_hull_meV_per_atom": 0, "magnetic_order": "antiferromagnetic"}, "notes_on_the_results": {"notes": ["Every transition is moved up by 1.26 eV, which makes the least direct gap 1.96 eV, as in HSE06. The band gap in HSE06 is 1.82 eV, and without phonons nothing is absorbed between the two.", "The transition across r²SCAN's least direct gap, at a point near k = (0, 0.33, 0.42), is forbidden or nearly so: its Kane energy 2|p|²/m is under 0.01 eV. No transition at that point up to 3.0 eV higher has a mean Kane energy of 1 eV. But absorption is strong just above that gap, so the transition across the least direct gap doesn't describe the edge.", "The polarisations' onsets lie close together: their spread, from where one reaches 1 per μm to where all do, is 0.03 eV.", "Up to 9 eV, the mean ε₂, smoothed by 0.1 eV, has peaks of 6.6 at 2.4 eV, 4.4 at 2.9 eV, 3.9 at 3.8 eV and 5.4 at 5.6 eV.", "Light of 589 nm lies above the direct gap, so the index there is the real part of a complex one, which we haven't tested and which can change fast with the wavelength. The mean index doesn't rise from 656 nm to 486, where it is 3.09 and 2.33, so it has no Abbe number.", "The mean indices, the absorption, its onsets and the efficiency are from n and k averaged over the three principal polarisations, whose permittivities are the eigenvalues of the complex tensor. The electronic permittivity is the mean of those eigenvalues in the static limit, and so needn't be the mean index squared. At 589 nm the three polarisations have indices of 2.33, 3.38 and 4.01, and coefficients 4πk/λ of 5.0, 12 and 38 per μm. Where the polarisations differ much, a real film or powder can be far from their mean, depending on its grains' size and orientation.", "Sunlight (AM1.5G) offers 19.2 mA/cm² above the band gap of 1.82 eV, of which a film 500 nm thick on a mirror, with no reflection at its front, absorbs 15.4 by direct transitions. With only the radiative loss of a perfect absorber with that gap, a film's efficiency would be 21.5%. That is as uncertain as the absorption near the edge.", "The shift exceeds the gap that it corrects, so the strength of the absorption near the edge is uncertain. Where that absorption is strong, the index is uncertain too, even at long wavelengths. In a magnet one shift for all transitions is crude, and those within an ion's own shell, which colour many such crystals, are missing. Its magnetic order, with its orbitals, has less symmetry than the given structure, and so adds to any difference between polarisations. Domains, or warmth, would average that part out. With Np, spin–orbit coupling could lower the edge by anything from almost nothing to about 1.2 eV, and no value from this spectrum is corrected for that. If p, d or f levels of Np form a band edge, spin–orbit coupling mixes them, which can brighten a weak or forbidden transition, though not one that parity forbids. r²SCAN misplaces the f levels of Np, so the transitions from or to them are unreliable.", "The remaining notes are on the crystal's structure and ground state.", "In its magnetic order, a distortion shifts atoms by up to 0.02 Å, which is averaged out in the structure that is given."]}, "run_times": {"this_property": ["HSE06 single point with band energies, 2 runs (12 atoms, 24 k-points, bands at 7 k-points, spin-polarised): 6.5 to 13 min each on 16 vCPUs.", "PBEsol+U single point, 2 runs (12 atoms, 12 k-points, spin-polarised): 16 to 53 s each on 4 vCPUs (Intel Xeon).", "PBEsol+U search for the lowest filling of the orbitals (12 atoms, 12 k-points, spin-polarised, light settings): 3.1 min on 4 vCPUs (Intel Xeon).", "r²SCAN single point with independent-particle optics (12 atoms, 320 k-points, 87 empty bands, k·p interpolation between the k-points, spin-polarised): 12 min on 32 vCPUs (AMD EPYC).", "r²SCAN single point with independent-particle optics (12 atoms, 320 k-points, 1 k-point for the optics, 52 empty bands, spin-polarised): 7.0 min on 16 vCPUs (Intel Xeon).", "Together these used 14 vCPU-hours."]}}